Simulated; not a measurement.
{"formula": "Ag3Mo2O8", "space_group": "Cmce", "property": "electric field gradients and quadrupole couplings", "method": {"name": "r²SCAN", "program": "dft", "known_error": "In our tests on 74 crystals, none a known magnet or with a U, 83 quadrupole couplings lay typically 10% from the measured ones, but small ones can be far off, and in four salts with nearly degenerate d orbitals Fe's Mössbauer splittings were mostly 1.6 to 3 times too large."}, "notes": ["The gradients are for atoms at rest. Vzz is the tensor's principal value of largest size. A coupling is the size of eQVzz/h, for the isotope's tabulated quadrupole moment Q (Stone, IAEA, INDC(NDS)-0833, 2021). A site's number counts its element's sites in the structure's order.", "The gradients are those of the magnetic state, whose order, uneven filling of the orbitals or slight distortion can give a site a gradient or an asymmetry that the structure's symmetry forbids. Where it makes a site's atoms differ, the largest is given. An NQR line leaves out the hyperfine field of that order, which would split it.", "The remaining notes are on the crystal's structure and ground state.", "Without a U, r²SCAN can turn an insulating oxide or halide with moments into a metal.", "r²SCAN can give a metal moments that are too large, or that the real one lacks, and can choose the wrong order."], "caution": "Some of these results are doubtful; see the notes after them.", "structure": {"cell": {"a": 6.947, "b": 12.777, "c": 8.724}, "sites": [["Ag", "4a", 0, 0, 0], ["Ag", "8e", 0.25, 0.1254, 0.25], ["Mo", "8f", 0, 0.1314, 0.6121], ["O", "8f", 0, 0.0222, 0.7402], ["O", "8f", 0, 0.2508, 0.2183], ["O", "16g", 0.2106, 0.1238, 0.4977]], "relaxed_in": "r²SCAN", "starting_structure": "a calculated one from the Alexandria database"}, "values": {"sites": {"Ag1": {"Vzz_1e21_V_per_m2": -6.03, "asymmetry": 0.93}, "Ag2": {"Vzz_1e21_V_per_m2": 3.81, "asymmetry": 0.33}, "Mo": {"Vzz_1e21_V_per_m2": -2.6, "asymmetry": 0.03, "isotope": "95Mo", "quadrupole_coupling_size_MHz": 1.39, "highest_NQR_line_MHz": 0.416}, "O1": {"Vzz_1e21_V_per_m2": 3.29, "asymmetry": 0.29, "Vzz_axis": "towards a neighbouring Mo", "isotope": "17O", "quadrupole_coupling_size_MHz": 2.04, "highest_NQR_line_MHz": 0.601}, "O2": {"Vzz_1e21_V_per_m2": -2.62, "asymmetry": 0.6, "Vzz_axis": "at 79° to its shortest bond (to Mo)", "isotope": "17O", "quadrupole_coupling_size_MHz": 1.62, "highest_NQR_line_MHz": 0.458}, "O3": {"Vzz_1e21_V_per_m2": 4.56, "asymmetry": 0.71, "Vzz_axis": "at 36° to its shortest bond (to Mo)", "isotope": "17O", "quadrupole_coupling_size_MHz": 2.82, "highest_NQR_line_MHz": 0.783}}}, "ground_state": {"method": "r²SCAN", "program": "dft", "energy_above_hull_meV_per_atom": 31, "magnetic_order": "ferromagnetic", "kind_of_order_is_decided_in_this_method": false}, "notes_on_the_results": {"notes": ["By Löwdin's projections, O1's p orbital along the axis of Vzz holds 1.56 electrons, and the two across it 1.67 each on average; O2's p orbital along the axis of Vzz holds 1.66 electrons, and the two across it 1.60 each on average; O3's p orbital along the axis of Vzz holds 1.54 electrons, and the two across it 1.66 each on average. These counts move charge from anions to cations, so they compare only between sites with like neighbours, and to about 0.03 electron. In our tests an imbalance of under 0.2 electron followed the gradient poorly.", "At Ag1, Ag2 and Mo, a coarser mesh of k-points may change the gradient by up to a quarter, or by 0.04 × 10²¹ V/m² where it is small.", "Where the asymmetry is near 1, Vzz's sign and axis say little.", "The remaining notes are on the crystal's structure and ground state.", "The magnetic order is undecided, since the lowest states are too close to rank with confidence."]}, "run_times": {"this_property": ["r²SCAN single point with electric field gradients, 2 runs (26 atoms, spin-polarised): 40 s (144 k-points) and 68 s (240 k-points) on 16 vCPUs (AMD EPYC).", "r²SCAN single point (26 atoms, 240 k-points, spin-polarised): 90 s on 16 vCPUs (AMD EPYC).", "Together these used 53 vCPU-minutes."]}}